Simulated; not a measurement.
{"material": "CuAu(101) on V₂C(111) (ζ-Fe₂N structure)", "family": "metal films on conducting carbides and nitrides", "design": {"metal": "CuAu(101)", "substrate": "V2C(111)"}, "interface": "CuAu(101) on V₂C(111) (ζ-Fe₂N structure)", "metal_structure": "L1₀", "model": "A clean film on a clean face, at 0 K. It is strained to a common cell with at least six of its atoms to a layer, and never to a smaller one or a multiple of that, even where the two lattices match, so it usually meets the face at many different sites. The work of adhesion is the work to part them, or twice the metal's surface energy if that is less. The contact angle follows from it by the Young–Dupré equation.", "method": "r²SCAN+rVV10 with PAW at 450 eV, in the DFT code. The learned potential PET-MAD searched for the face's reconstruction and the film's placing, and DFT relaxed the lowest that it found, with the ceramic's lower half held and the film's outer layers rigid. There is no dipole correction. Each material's crystal and surface energy, and an insulator's band edges, were calculated once beforehand, and aren't among this design's timed runs.", "check_against_measurements": {"summary": "The work of adhesion was compared with published wetting, mostly read at second hand (Samsonov 1980, Xiao 1996, Nicholas 1998, Frage 2002, and others). Nearly all is of liquid drops, whose works were divided by 0.78, the median ratio of the liquids' measured tensions to the calculated surface energies. Only six pairs on these crystals were scored, too few for a verdict. Changes between Ag, Cu, Co and Ni on TiN were 0.89 J/m² off, against 1.68 for predicting none. The one change of substrate was 2.7 J/m² off, against a single doubtful angle for Co on ZrN, so the least change is supported only for a change of metal. On TiN and TiC, Ag, Cu, Co and Sn came out 0.5 to 1.2 J/m² too high. Pairs that reacted in the laboratory or were disputed were left out, though some are allowed here, such as Co on TiC. The angle was not scored, and the height is unchecked. Those six are all on the rock salt structure. Two that were found later, Cu on Mo₂C and Ag on Ti₂SnC, were missed by 0.1 and 0.2 J/m². The second was calculated to wet fully, so its value is just twice silver's surface energy. The other structures are unchecked, as are films of Sb, Bi and compounds.", "properties": {"work of adhesion": {"bar": "missed, with an error in a change of 1.30 J/m² where at most 0.45 was allowed, on 4 independent changes where 8 were needed", "least_change_taken_as_resolved": "1.5 J/m²"}}}, "warnings": ["The film is perfectly ordered, and none of its elements is let gather at a face. Its contact angle is only formal."], "work_of_adhesion_J_per_m2": 2.8, "work_to_part_J_per_m2": 2.8, "work_to_part_before_sides_relax_J_per_m2": 3.29, "work_to_part_by_PET_MAD_J_per_m2": 2.2, "given_back_as_sides_relax_J_per_m2": {"film": 0.32, "ceramic": 0.17}, "contact_angle_degrees": 7, "metal_surface_energy_J_per_m2": 1.41, "ceramic_surface_energy_mean_of_both_faces_J_per_m2": 3.33, "first_layer_above_highest_ceramic_atom_angstrom": 1.66, "first_layer_to_nearest_ceramic_atom": {"Au–V": {"least_angstrom": 2.52, "mean_angstrom": 2.67, "film_atoms": 7, "film_atoms_near_the_least": 6, "near_means_within_angstrom": 0.35}, "Au–C": {"least_angstrom": 2.34, "mean_angstrom": 3.11, "film_atoms": 7, "film_atoms_near_the_least": 2, "near_means_within_angstrom": 0.35}, "Cu–V": {"least_angstrom": 2.48, "mean_angstrom": 2.65, "film_atoms": 7, "film_atoms_near_the_least": 6, "near_means_within_angstrom": 0.35}, "Cu–C": {"least_angstrom": 2.0, "mean_angstrom": 3.0, "film_atoms": 7, "film_atoms_near_the_least": 2, "near_means_within_angstrom": 0.35}}, "in_the_top_angstrom_of_a_cell_of_the_bare_face": "3 V and 2 C", "area_angstrom2": 89.2, "film_principal_strains": [0.0231, -0.0351], "angle_as_laid_between_film_shortest_in_plane_bond_and_face_shortest_repeat_degrees": 21.1, "k_mesh": [4, 2, 1], "crystals": ["V₂C is indexed in Pbcn, with a = 4.503 Å, b = 5.727 Å, c = 4.994 Å, as DFT relaxed it. It started from the Crystallography Open Database's entry 1533881, which PET-MAD relaxed first.", "CuAu is indexed in P4/mmm, with a = 2.845 Å, c = 3.533 Å, as DFT relaxed it. It started from the Crystallography Open Database's entry 9004223, which PET-MAD relaxed first."], "structure_relaxed_by_PET_MAD": {"cell_angstrom": [[-3.016, 6.632, 0.0], [-10.433, -6.632, 0.0], [0.0, 0.0, 27.598]], "elements": ["V", "V", "V", "V", "V", "V", "C", "C", "C", "C", "V", "V", "V", "V", "C", "C", "C", "C", "V", "V", "V", "V", "V", "V", "V", "V", "V", "V", "V", "V", "C", "C", "C", "C", "V", "V", "V", "V", "C", "C", "C", "C", "V", "V", "V", "V", "V", "V", "V", "V", "V", "V", "V", "V", "C", "C", "C", "C", "V", "V", "V", "V", "C", "C", "C", "C", "V", "V", "V", "V", "V", "V", "Cu", "Cu", "Cu", "Cu", "Cu", "Cu", "Cu", "Au", "Au", "Au", "Au", "Au", "Au", "Au", "Cu", "Cu", "Cu", "Cu", "Cu", "Cu", "Cu", "Au", "Au", "Au", "Au", "Au", "Au", "Au", "Cu", "Cu", "Cu", "Cu", "Cu", "Cu", "Cu", "Au", "Au", "Au", "Au", "Au", "Au", "Au", "Cu", "Cu", "Cu", "Cu", "Cu", "Cu", "Cu", "Au", "Au", "Au", "Au", "Au", "Au", "Au"], "positions_angstrom": [[-4.177, 0.775, 5.5], [-10.901, 0.775, 5.5], [-1.457, 0.414, 6.039], [-8.181, 0.414, 6.039], [-6.08, -1.429, 6.28], [-2.371, 5.203, 6.28], [-4.323, 5.074, 6.149], [-8.032, -1.559, 6.149], [-2.794, 1.931, 6.113], [-9.519, 1.931, 6.113], [-3.232, -1.666, 6.545], [-9.956, -1.666, 6.545], [-4.214, 3.2, 6.836], [-7.922, -3.432, 6.836], [-6.199, 3.021, 6.844], [-9.908, -3.612, 6.844], [-4.649, -0.273, 6.992], [-11.374, -0.273, 6.992], [-1.425, 2.971, 7.198], [-8.149, 2.971, 7.198], [-6.093, 1.109, 7.429], [-9.802, -5.524, 7.429], [-3.256, 0.838, 7.928], [-9.98, 0.838, 7.928], [-4.218, 5.711, 8.219], [-7.927, -0.921, 8.219], [-5.074, -1.198, 8.692], [-11.799, -1.198, 8.692], [-6.013, 3.531, 8.929], [-9.722, -3.101, 8.929], [-7.998, 3.458, 9.151], [-11.707, -3.174, 9.151], [-6.491, 0.142, 9.151], [-13.215, 0.142, 9.151], [-3.259, 3.301, 9.323], [-6.968, -3.331, 9.323], [-1.15, 1.538, 9.702], [-7.876, 1.535, 9.696], [-4.625, 4.678, 9.88], [-8.34, -1.957, 9.884], [-3.127, 1.363, 9.886], [-9.852, 1.359, 9.886], [-5.106, 1.267, 10.131], [-8.815, -5.362, 10.122], [-3.02, -0.61, 10.356], [-9.731, -0.608, 10.387], [-3.208, 5.765, 10.839], [-6.927, -0.864, 10.822], [-4.891, -2.605, 11.083], [-11.6, -2.569, 11.077], [-5.059, 3.719, 11.581], [-8.764, -2.906, 11.594], [-3.015, 1.835, 11.843], [-9.746, 1.826, 11.848], [-3.486, -1.528, 12.024], [-10.197, -1.52, 12.079], [-4.977, 1.781, 12.163], [-8.694, -4.855, 12.134], [-6.942, 1.585, 12.297], [-10.653, -5.036, 12.315], [-4.882, -0.157, 12.664], [-11.61, -0.145, 12.673], [-1.654, 2.977, 12.731], [-8.389, 2.944, 12.771], [-3.131, 6.324, 12.909], [-6.845, -0.308, 12.85], [-2.064, -0.436, 12.924], [-8.794, -0.418, 13.014], [-3.049, 4.344, 13.161], [-6.724, -2.258, 13.143], [-6.92, 3.976, 13.523], [-10.613, -2.696, 13.554], [-8.368, 4.695, 15.456], [-13.736, 0.011, 14.951], [-18.07, 0.846, 15.446], [-8.845, 2.062, 14.508], [-13.247, 2.477, 15.541], [-14.574, -2.994, 15.385], [-12.662, 5.532, 15.454], [-16.273, -0.986, 15.381], [-11.115, 0.891, 15.163], [-15.777, 1.806, 14.704], [-16.942, -4.007, 15.635], [-10.951, 3.677, 15.318], [-12.144, -1.984, 15.553], [-10.24, 6.574, 15.364], [-16.843, -2.4, 17.676], [-11.906, -0.482, 17.637], [-16.242, 0.403, 17.612], [-7.057, 1.26, 17.731], [-11.361, 2.241, 17.585], [-15.612, 3.141, 17.6], [-10.7, 5.106, 17.602], [-18.692, -0.573, 17.663], [-13.825, 1.26, 17.654], [-15.034, -4.343, 17.698], [-8.897, 3.174, 17.556], [-13.168, 4.157, 17.674], [-14.355, -1.489, 17.588], [-9.488, 0.409, 17.633], [-8.795, 4.687, 19.882], [-14.326, -0.05, 19.882], [-18.6, 0.898, 19.882], [-9.424, 1.845, 19.882], [-13.698, 2.792, 19.882], [-14.955, -2.892, 19.882], [-10.053, -0.997, 19.882], [-16.778, -0.997, 19.882], [-11.875, 0.898, 19.882], [-16.149, 1.845, 19.882], [-6.973, 2.792, 19.882], [-11.246, 3.74, 19.882], [-12.504, -1.945, 19.882], [-10.618, 6.582, 19.882], [-17.547, -2.318, 22.098], [-12.645, -0.423, 22.098], [-16.918, 0.525, 22.098], [-7.743, 1.472, 22.098], [-12.016, 2.42, 22.098], [-13.274, -3.265, 22.098], [-11.387, 5.262, 22.098], [-8.936, 6.21, 22.098], [-14.467, 1.472, 22.098], [-15.725, -4.212, 22.098], [-9.565, 3.367, 22.098], [-13.838, 4.315, 22.098], [-15.096, -1.37, 22.098], [-10.194, 0.525, 22.098]]}, "structure_relaxed_by_DFT": {"cell_angstrom": [[-3.016, 6.632, 0.0], [-10.433, -6.632, 0.0], [0.0, 0.0, 27.598]], "elements": ["V", "V", "V", "V", "V", "V", "C", "C", "C", "C", "V", "V", "V", "V", "C", "C", "C", "C", "V", "V", "V", "V", "V", "V", "V", "V", "V", "V", "V", "V", "C", "C", "C", "C", "V", "V", "V", "V", "C", "C", "C", "C", "V", "V", "V", "V", "V", "V", "V", "V", "V", "V", "V", "V", "C", "C", "C", "C", "V", "V", "V", "V", "C", "C", "C", "C", "V", "V", "V", "V", "V", "V", "Cu", "Cu", "Cu", "Cu", "Cu", "Cu", "Cu", "Au", "Au", "Au", "Au", "Au", "Au", "Au", "Cu", "Cu", "Cu", "Cu", "Cu", "Cu", "Cu", "Au", "Au", "Au", "Au", "Au", "Au", "Au", "Cu", "Cu", "Cu", "Cu", "Cu", "Cu", "Cu", "Au", "Au", "Au", "Au", "Au", "Au", "Au", "Cu", "Cu", "Cu", "Cu", "Cu", "Cu", "Cu", "Au", "Au", "Au", "Au", "Au", "Au", "Au"], "positions_angstrom": [[-4.177, 0.775, 5.5], [-10.901, 0.775, 5.5], [-1.457, 0.414, 6.039], [-8.181, 0.414, 6.039], [-6.08, -1.429, 6.28], [-2.371, 5.203, 6.28], [-4.323, 5.074, 6.149], [-8.032, -1.559, 6.149], [-2.794, 1.931, 6.113], [-9.519, 1.931, 6.113], [-3.232, -1.666, 6.545], [-9.956, -1.666, 6.545], [-4.214, 3.2, 6.836], [-7.922, -3.432, 6.836], [-6.199, 3.021, 6.844], [-9.908, -3.612, 6.844], [-4.649, -0.273, 6.992], [-11.374, -0.273, 6.992], [-1.425, 2.971, 7.198], [-8.149, 2.971, 7.198], [-6.093, 1.109, 7.429], [-9.802, -5.524, 7.429], [-3.256, 0.838, 7.928], [-9.98, 0.838, 7.928], [-4.218, 5.711, 8.219], [-7.927, -0.921, 8.219], [-5.074, -1.198, 8.692], [-11.799, -1.198, 8.692], [-6.013, 3.531, 8.929], [-9.722, -3.101, 8.929], [-7.998, 3.458, 9.151], [-11.707, -3.174, 9.151], [-6.491, 0.142, 9.151], [-13.215, 0.142, 9.151], [-3.259, 3.301, 9.323], [-6.968, -3.331, 9.323], [-1.151, 1.535, 9.694], [-7.875, 1.533, 9.691], [-4.627, 4.682, 9.876], [-8.34, -1.952, 9.881], [-3.128, 1.376, 9.883], [-9.851, 1.371, 9.884], [-5.11, 1.284, 10.097], [-8.818, -5.35, 10.086], [-3.02, -0.6, 10.333], [-9.737, -0.6, 10.367], [-3.206, 5.759, 10.817], [-6.916, -0.872, 10.805], [-4.882, -2.585, 11.06], [-11.592, -2.563, 11.065], [-5.066, 3.706, 11.574], [-8.765, -2.923, 11.583], [-3.027, 1.837, 11.839], [-9.756, 1.834, 11.839], [-3.488, -1.509, 12.007], [-10.196, -1.525, 12.061], [-4.981, 1.773, 12.153], [-8.7, -4.868, 12.112], [-6.942, 1.595, 12.263], [-10.649, -5.036, 12.282], [-4.906, -0.156, 12.636], [-11.618, -0.15, 12.646], [-1.653, 2.972, 12.724], [-8.386, 2.952, 12.747], [-3.137, 6.335, 12.883], [-6.856, -0.286, 12.854], [-2.07, -0.452, 12.919], [-8.808, -0.449, 12.998], [-3.028, 4.355, 13.115], [-6.695, -2.251, 13.11], [-6.933, 3.996, 13.506], [-10.628, -2.684, 13.552], [-8.36, 4.693, 15.412], [-13.692, 0.053, 14.904], [-18.019, 0.871, 15.307], [-8.829, 2.05, 14.472], [-13.185, 2.458, 15.483], [-14.558, -3.007, 15.314], [-12.618, 5.554, 15.395], [-16.237, -0.993, 15.361], [-11.079, 0.899, 15.089], [-15.689, 1.839, 14.686], [-16.928, -4.008, 15.576], [-10.933, 3.691, 15.272], [-12.134, -1.952, 15.521], [-10.177, 6.595, 15.235], [-16.809, -2.409, 17.61], [-11.863, -0.477, 17.586], [-16.2, 0.425, 17.54], [-7.03, 1.245, 17.64], [-11.325, 2.234, 17.513], [-15.584, 3.11, 17.505], [-10.657, 5.133, 17.513], [-18.643, -0.554, 17.566], [-13.789, 1.25, 17.582], [-15.016, -4.349, 17.608], [-8.87, 3.189, 17.497], [-13.139, 4.15, 17.584], [-14.322, -1.495, 17.512], [-9.455, 0.41, 17.552], [-8.812, 4.698, 19.776], [-14.343, -0.039, 19.776], [-18.616, 0.909, 19.776], [-9.441, 1.856, 19.776], [-13.714, 2.804, 19.776], [-14.972, -2.881, 19.776], [-10.07, -0.986, 19.776], [-16.794, -0.986, 19.776], [-11.892, 0.909, 19.776], [-16.165, 1.856, 19.776], [-6.99, 2.804, 19.776], [-11.263, 3.751, 19.776], [-12.521, -1.934, 19.776], [-10.634, 6.594, 19.776], [-17.564, -2.306, 21.992], [-12.662, -0.412, 21.992], [-16.935, 0.536, 21.992], [-7.76, 1.483, 21.992], [-12.033, 2.431, 21.992], [-13.291, -3.254, 21.992], [-11.404, 5.273, 21.992], [-8.953, 6.221, 21.992], [-14.484, 1.483, 21.992], [-15.742, -4.201, 21.992], [-9.582, 3.378, 21.992], [-13.855, 4.326, 21.992], [-15.113, -1.359, 21.992], [-10.211, 0.536, 21.992]]}, "run_times": ["search of a film's placings with PET-MAD (128 atoms): 171 s on 16 vCPUs (AMD EPYC).", "r²SCAN+rVV10 relaxation of a slab, 5 runs (56 to 128 atoms): 70 to 1,000 s each on 16 vCPUs (AMD EPYC, Intel Xeon)."]}